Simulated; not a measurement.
{"formula": "CuRh2Se4", "space_group": "Fd-3m", "property": "relaxed structure and formation energy", "method": {"name": "r²SCAN", "program": "dft", "known_error": "On compounds other than oxides and halides in our tests, it missed measured formation enthalpies by 0.06 eV per atom and volumes by 1.6% on average. Its competing phases and elements may have used any of our builds. Put on one zero, their energies agreed within 0.13 meV per atom in nine of ten, but about one magnetic run in fifty ended in another state."}, "notes": ["A learned potential took the relaxation's first steps, and DFT finished it. No distortion of lower symmetry was looked for, except any that an order of spins or orbitals brings, so the crystal may be unstable against one.", "The hull is built from a list of measured and predicted phases of these elements, in the same method. Most of those were relaxed by a learned potential and then loosely by DFT, which in a few left the potential's cell as it was.", "In our tests the cohesive energies of 22 transition metals missed by 0.4 eV per atom on average, and a compound carries its elements' errors in proportion.", "The states at the Fermi level are averaged over about 0.1 eV.", "The formation energy is relative to fcc Cu, fcc Rh and trigonal Se.", "Our list of phases has no other structure of this formula, so none was compared."], "structure": {"origin_choice": 2, "cell": {"a": 10.303}, "sites": [["Cu", "8a", 0.125, 0.125, 0.125], ["Rh", "16d", 0.5, 0.5, 0.5], ["Se", "32e", 0.259, 0.259, 0.259]], "relaxed_in": "r²SCAN", "before_relaxation": {"source": "a calculated one from the Materials Project", "space_group": "Fd-3m", "origin_choice": 2, "cell": {"a": 10.304}, "sites": [["Cu", "8a", 0.125, 0.125, 0.125], ["Rh", "16d", 0.5, 0.5, 0.5], ["Se", "32e", 0.2589, 0.2589, 0.2589]]}}, "values": {"formation_energy_eV_per_atom": -0.483, "energy_above_hull_meV_per_atom": 0, "cohesive_energy_eV_per_atom": 4.04, "band_gap_eV": 0.0, "states_at_fermi_level_per_eV_per_atom": 0.75, "unenhanced_sommerfeld_coefficient_mJ_per_K2_per_mol_of_atoms": 1.78, "density_g_per_cm3": 7.11, "volume_Å3_per_atom": 19.53, "magnetic_order": "none", "dimensions_of_bonding": 3, "is_polar": false, "nearest_neighbours_Å": {"Cu–Se": 2.39, "Rh–Se": 2.49}, "neighbours": {"Cu": "4 Se at 2.39 Å [CuSe₄ tetrahedron]", "Rh": "6 Se at 2.49 Å [RhSe₆ octahedron, angles 86 to 94°]", "Se": "1 Cu at 2.39 Å and 3 Rh at 2.49 Å"}, "shortest_distances_of_other_pairs_Å": {"Rh–Rh": 3.64}, "lowest_mixture_of_other_formulas": [{"formula": "RhSe2", "space_group": "Pnma", "share_of_atoms": 0.857, "formation_energy_eV_per_atom": -0.517, "structure_is_from": "the Materials Project"}, {"formula": "Cu", "share_of_atoms": 0.143}], "energy_above_that_mixture_meV_per_atom": -40}, "measured": ["The measured Debye temperature is 202 K, from the low-temperature heat capacity, on a polycrystal (Li et al., arXiv:2408.11387, 2024).", "The measured electron–phonon coupling is 0.64, by McMillan's formula from the critical temperature, on a polycrystal (Li et al., arXiv:2408.11387, 2024).", "The measured superconducting critical temperature is 3.45 K, by electrical resistivity, on a polycrystal (He et al., arXiv:2202.03664, 2022).", "The measured Sommerfeld coefficient is 21.08 mJ/K² per mole of formula units, at up to 6 K, from the heat capacity, on a polycrystal (Li et al., arXiv:2408.11387, 2024).", "Measured: Sommerfeld coefficient 3.01 mJ/(K² mol of atoms) (at up to 6 K, from the heat capacity, on a polycrystal)."], "notes_on_the_results": {"notes": ["Through its 4 Se, Cu shares corners with 12 Rh. Through its 6 Se, Rh shares edges with 6 Rh, and corners with 6 Cu.", "The relaxed crystal is itself among the listed phases, one from the Materials Project, and the Materials Project or the COD lists a sample in its space group.", "No lower state came from starting with parallel or opposed spins."]}, "run_times": {"relaxation_and_ground_state": ["r²SCAN single point, 6 runs (14 atoms): from 9 s (5×5×5 k-mesh, light settings) to 20 s (5×5×5 k-mesh, spin-polarised, light settings) on 4 vCPUs, summing to 86 s.", "r²SCAN single point, 3 runs (spin-polarised, light settings): from 12 s (14 atoms, 5×5×5 k-mesh) to 37 s (28 atoms, 64 k-points) on 16 vCPUs (AMD EPYC), summing to 81 s.", "r²SCAN relaxation (14 atoms, 5×5×5 k-mesh, 5 steps): 10 s on 4 vCPUs (AMD EPYC).", "r²SCAN single point with band energies (14 atoms, 6×6×6 k-mesh, bands at 47 k-points): 10 s on 16 vCPUs (AMD EPYC).", "Together these used 31 vCPU-minutes."]}}